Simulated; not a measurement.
{"formula": "RaCoP2O7", "space_group": "P-1", "property": "refractive index and optical absorption", "method": {"name": "r²SCAN+U by independent particles, moved to HSE06's gap, without excitons, local fields, phonons or spin–orbit coupling", "program": "dft", "known_error": "We have no test on magnets, and in our tests on 54 other crystals with direct gaps over 1.2 eV, it missed the refractive index measured below the gap by 3% on average."}, "notes": ["In a magnet one shift for all transitions is crude, and those within an ion's own shell, which colour many such crystals, are missing.", "The onsets share the error of HSE06's gap. In our tests on 44 magnetic insulators of 3d metals, HSE06 missed the measured gap, mostly an edge of absorption, by 0.7 eV on average, and was usually too wide.", "The remaining notes are on the crystal's structure and ground state.", "Nearly all the compounds of Ra from which the hull is built are copies of like elements' compounds, so a missing competing phase is likelier than usual.", "In our tests on oxides, the gap in r²SCAN with a U missed measured ones by 0.5 eV on average, and was about as often too wide as too narrow.", "r²SCAN+U can choose the wrong magnetic order, or give one to a crystal that really has none."], "values": {"refractive_index_at_long_wavelengths": 1.68, "electronic_permittivity": 2.83, "refractive_index_at_589_nm": 1.7, "refractive_index_at_589_nm_by_polarisation": {"at 13° from b": 1.68, "at 22° from c": 1.69, "at 29° from a": 1.71}, "birefringence_at_long_wavelengths": 0.024, "birefringence_at_589_nm": 0.026, "abbe_number": 68, "onset_of_direct_absorption_at_1_per_μm_eV": 5.32, "onset_above_band_gap_eV": 0.37, "onset_of_direct_absorption_at_10_per_μm_eV": 7.44, "direct_absorption_at_589_nm_per_μm": 0, "efficiency_of_an_ideal_solar_cell_0.5_μm_thick_by_direct_absorption_percent": 0.0}, "structure": {"cell": {"a": 5.353, "b": 7.479, "c": 7.751, "alpha": 102.71, "beta": 91.71, "gamma": 93.67}, "sites": [["Ra", "2i", 0.2067, 0.275, 0.4305], ["Co", "2i", 0.2017, 0.1119, 0.8964], ["P", "2i", 0.293, 0.7671, 0.2791], ["P", "2i", 0.292, 0.6945, 0.9024], ["O", "2i", 0.0629, 0.8811, 0.2934], ["O", "2i", 0.1073, 0.8487, 0.9148], ["O", "2i", 0.217, 0.5343, 0.7545], ["O", "2i", 0.2691, 0.6288, 0.0867], ["O", "2i", 0.2923, 0.6516, 0.416], ["O", "2i", 0.4387, 0.2247, 0.1006], ["O", "2i", 0.4641, 0.1117, 0.7108]], "relaxed_in": "r²SCAN+U (U = 2.3 eV on Co)", "starting_structure": "a guess, made by putting other elements into another crystal's structure, with its cell estimated from like compounds, by learned potentials and a fit to DFT's volumes"}, "ground_state": {"method": "r²SCAN+U", "program": "dft", "energy_above_hull_meV_per_atom": 0, "magnetic_order": "antiferromagnetic"}, "notes_on_the_results": {"notes": ["Every transition is moved up by 1.12 eV, which makes the least direct gap 4.97 eV, as in HSE06. That is also its band gap, to within 0.02 eV.", "The transition across r²SCAN+U's least direct gap is forbidden or nearly so: its Kane energy 2|p|²/m is under 0.01 eV. No transition at that point up to 3.0 eV higher has a mean Kane energy of 1 eV.", "Direct absorption that is under 1 per μm, but can still matter in a thick piece, begins at the least direct gap of 4.97 eV.", "Some polarisation reaches 1 per μm at 5.03 eV, and at 5.91 eV all of them do, a spread of 0.88 eV. The first polarisation lies at 25° from b and the last at 41° from b, 16° apart. In between, the strongest absorption falls back to 0.15 per μm, at 5.28 eV.", "The mean indices, the absorption, its onsets and the efficiency are from n and k averaged over the three principal polarisations, whose permittivities are the eigenvalues of the complex tensor. The electronic permittivity is the mean of those eigenvalues in the static limit, and so needn't be the mean index squared."]}, "run_times": {"this_property": ["HSE06 single point with band energies (44 atoms, 8 k-points, bands at 1 k-point, spin-polarised): 70 s on 32 vCPUs (Intel Xeon).", "r²SCAN+U single point with independent-particle optics, 2 runs (44 atoms, 72 k-points, spin-polarised): 15 min (1 k-point for the optics, 115 empty bands) and 64 min (170 empty bands, k·p interpolation between the k-points) on 16 vCPUs (Intel Xeon).", "Together these used 22 vCPU-hours."]}}